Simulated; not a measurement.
{"formula": "TiNi2Au", "space_group": "Pmmn", "property": "plasma frequency and Fermi velocity", "method": {"name": "r²SCAN", "program": "The DFT code and BoltzTraP2 26.3.1", "known_error": "In our tests on 28 metals, its plasma frequencies missed the measured ones by 13% in the median and were mostly too high, most of all in the magnets Fe and FeSn, at 1.7 and 2.6 times the measured."}, "notes": ["BoltzTraP2 interpolated the bands from 324 irreducible k-points. The sums over the Fermi surface are at 300 K, without spin–orbit coupling. The plasma frequency is Drude's, unscreened. All electrons are taken to have one mean free path λ, which isn't calculated. Correlations that make electrons heavier are left out."], "values": {"plasma_frequency_eV": 3.73, "rms_fermi_velocity_1e5_m_per_s": 3.61, "resistivity_times_mean_free_path_1e-16_ohm_m2": 13.5, "lowest_plasma_frequency_eV": 3.04, "highest_plasma_frequency_eV": 4.09, "resistivity_times_mean_free_path_along_best_axis_1e-16_ohm_m2": 10.6, "resistivity_times_mean_free_path_along_worst_axis_1e-16_ohm_m2": 21.7}, "structure": {"origin_choice": 2, "cell": {"a": 4.343, "b": 5.369, "c": 4.533}, "sites": [["Ti", "2a", 0.25, 0.25, 0.186], ["Ni", "4e", 0.25, 0.0019, 0.6677], ["Au", "2b", 0.25, 0.75, 0.1795]], "relaxed_in": "r²SCAN", "starting_structure": "a calculated one from the Alexandria database"}, "ground_state": {"method": "r²SCAN", "program": "dft", "energy_above_hull_meV_per_atom": 79, "magnetic_order": "none"}, "notes_on_the_results": {"notes": ["The plasma frequency is 4.09 eV along b, 3.98 along a and 3.04 along c, with a root mean square of 3.73. On their own k-mesh, these sums have 0.54 states per eV and atom at the Fermi level.", "The resistivity times λ is 10.6 × 10⁻¹⁶ Ω m² along b, 12.1 along a and 21.7 along c, with a harmonic mean of 13.5."]}, "run_times": {"this_property": ["r²SCAN single point with band energies (8 atoms, 420 k-points, bands at 128 k-points): 19 s on 4 vCPUs (AMD EPYC).", "r²SCAN single point with band energies, 2 runs (8 atoms, 420 k-points): 8 s (bands at 324 k-points) and 12 s (bands at 320 k-points) on 16 vCPUs (AMD EPYC).", "BoltzTraP2, band interpolation and Boltzmann transport, 2 runs (8 atoms, 5 bands): 4 s (128 irreducible k-points) and 4 s (324 irreducible k-points) on 4 vCPUs (Intel Xeon).", "Together these used 7.1 vCPU-minutes."]}}